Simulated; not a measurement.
{"formula": "PbF2", "space_group": "Pnma", "property": "dielectric response", "method": {"name": "r²SCAN perturbation theory, at 0 K", "program": "dft", "known_error": "In our tests of r²SCAN on salts of Pb or Bi, without spin–orbit coupling, the static permittivity was typically 17% from the measured one and up to 68% (12 crystals), and no electronic permittivity under 10 was compared with a measurement."}, "notes": ["The indices and the reflectance, at normal incidence, hold well below the gap and above the vibrations, and the polarisability is by Clausius and Mossotti's relation. A single permittivity is a mean over directions, and the single index and the reflectance follow from the mean electronic permittivity. The principal indices are listed lowest first, and the birefringence is their spread.", "Tensors have x along a and y in the plane of a and b, and a Born tensor is that of the atom at its site's listed position, with a row for each direction of the field. An element's sites are numbered in the structure's order.", "The listed frequencies are harmonic, at Γ and transverse, with each degenerate set given once. Stability away from Γ wasn't calculated.", "The remaining notes are on the crystal's structure and ground state.", "Without spin–orbit coupling, the gap in r²SCAN of a halide of Tl or Pb is typically about 10% too narrow.", "With spin–orbit coupling a gap in r²SCAN is usually too narrow, so it needn't be nearer the real one than the gap without."], "structure": {"cell": {"a": 6.419, "b": 3.884, "c": 7.683}, "sites": [["Pb", "4c", 0.2445, 0.25, 0.1043], ["F", "4c", 0.0271, 0.25, 0.8482], ["F", "4c", 0.1406, 0.25, 0.4362]], "relaxed_in": "r²SCAN", "starting_structure": "a measured one from the Crystallography Open Database"}, "values": {"static_permittivity": 39.9, "electronic_permittivity": 3.43, "ionic_permittivity": 36.5, "refractive_index": 1.85, "principal_refractive_indices": [1.832, 1.861, 1.866], "birefringence": 0.034, "reflectance_below_the_gap": 0.089, "electronic_polarisability_Å3_per_formula_unit": 5.12, "static_permittivity_tensor": [[52.8, 0, 0], [0, 46.6, 0], [0, 0, 20.4]], "electronic_permittivity_tensor": [[3.46, 0, 0], [0, 3.48, 0], [0, 0, 3.35]], "born_charges_e": [{"site": "Pb", "mean": 3.25, "tensor": [[3.26, 0, -0.02], [0, 3.34, 0], [-0.04, 0, 3.15]]}, {"site": "F1", "mean": -1.62, "tensor": [[-1.71, 0, -0.24], [0, -1.64, 0], [-0.14, 0, -1.5]]}, {"site": "F2", "mean": -1.63, "tensor": [[-1.55, 0, -0.3], [0, -1.69, 0], [-0.19, 0, -1.64]]}], "infrared_active_frequencies_cm-1": [50, 60, 87, 113, 113, 152, 174, 199, 221, 234, 318, 357], "permittivity_that_each_adds": [1.32, 11.3, 14.1, 0.97, 4.73, 3.09, 0.24, 0.2, 0.22, 0.23, 0.09, 0.0], "other_optical_frequencies_cm-1": [24, 44, 49, 60, 92, 115, 123, 129, 134, 152, 162, 177, 177, 202, 210, 230, 236, 247, 248, 254, 294], "highest_polar_longitudinal_frequency_cm-1": 370}, "measured": ["Measured on PbF2 (phase not stated): electronic permittivity 3.08.", "Measured on PbF2 (fluorite, Fm-3m): electronic permittivity 2.9 (approximate value).", "Measured on PbF2 (Fm-3m): highest zone-centre phonon 257 cm⁻¹ (300 K, Raman scattering).", "Measured: refractive index 1.83 (orthorhombic, powder, average index).", "Measured: refractive index 1.847 (at 589 nm, cation coordination 9, mean if anisotropic).", "Measured on PbF2 (phase not stated): static permittivity 26.3 (298 K).", "Measured on PbF2 (fluorite, Fm-3m): zone-centre LO phonon 338 cm⁻¹ (298 K).", "Measured on PbF2 (fluorite, Fm-3m): zone-centre LO phonon 337.5 cm⁻¹ (single crystal, infrared).", "Measured on PbF2 (fluorite, Fm-3m): zone-centre LO phonon 337.5 cm⁻¹ (F1u mode, infrared)."], "ground_state": {"method": "r²SCAN", "program": "dft", "energy_above_hull_meV_per_atom": 0, "magnetic_order": "none"}, "notes_on_the_results": {"notes": ["Of the 36.5 that the ions add to the mean permittivity, 14.1 comes from the vibration at 87 cm⁻¹ (kinetic energy 86% F and 14% Pb), 11.3 from that at 60 cm⁻¹ (52% F and 48% Pb) and 4.73 from that at 113 cm⁻¹ (50% F and 50% Pb). The lowest vibration that adds 0.1 or more is at 50 cm⁻¹ (80% Pb and 20% F), and adds 1.32. The polar vibrations' mean frequency, weighted by what each adds and taken over inverse squares, is 77 cm⁻¹.", "The lowest optical vibration's kinetic energy is 93% Pb, and the highest one's 95% F.", "The structure's symmetry forbids piezoelectricity."]}, "run_times": {"this_property": ["r²SCAN DFPT Γ-point phonons, permittivity and Born charges with their ground state (12 atoms, 54 k-points, further k-points of its own for the field's response): 23 s on 16 vCPUs (Intel Xeon)."]}}